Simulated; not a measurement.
{"material": "amorphous SiO₂/largely crystalline HfO₂ with an oxide layer of 75% Ba and 25% W", "family": "dipole layers between amorphous silica and largely crystalline hafnia", "design": {"dopant": "W", "codopant": "Ba", "share": 75}, "added_cations_1e14_per_cm2": {"Ba": 5.44, "W": 1.81}, "method": "Learned potentials made this structure. NEP89 quenched the two films, and PET-MAD relaxed them, and then, with every mass set to 25 u, melted the middle of the stack at 5000 K, held it at 3200 K for 4.5 ps, cooled it to 1400 K in 9 ps and then to 100 K, and relaxed it. r²SCAN at 500 eV (PAW, Γ point, dipole correction) then relaxed it for up to 12 steps, towards 0.12 eV/Å. Atoms tagged 0 stayed where the potentials put them, and those tagged 2 moved as one body. The undoped stacks' and crystalline oxides' values were calculated beforehand in the DFT code, with the same PAW files. A threshold shift is the vacuum step of a blank, which is the same stack with a layer of HfO₂, less this stack's.", "check_against_measurements": "This method missed its check: for six elements, differences between mean shifts were 0.32 V off, where 0.25 was allowed and predicting no change gives 0.44. That supports a large change's direction, and not its size. The other quantities are unchecked. No measured shift was compared for Ba. No measured shift was compared for W.", "limits": "There is no silicon channel, gate metal or fixed charge, and the layer was put at the interface by hand. The potentials have no explicit long-range electrostatics. PET-MAD's energies favour large dipoles more than r²SCAN's do, so it probably exaggerates differences between layers. The slab's free faces can set its gap. The melt's height is fixed by an assumed volume for each oxide, which the added thickness mostly repeats.", "note": "This is one small glass. Its step scatters from glass to glass by 0.6 to 1.2 V, depending on the layer, so only the mean of many is a prediction. A state's shares are as the DFT code divides it among the atoms, and another division would give other shares.", "zero_of_the_shifts": "The blank only adds HfO₂ to HfO₂, which should shift nothing, yet its vacuum step lies 0.26 ± 0.05 V from that of the stack with no layer, for an unknown cause. So the zero of these shifts is unsure by about that much, and those from the blank were mostly more negative than the measured ones.", "threshold_shift_of_all_cells_V": {"mean": -1.109, "standard_error": 0.077, "cells": 126, "mean_from_the_stack_with_no_layer": -0.844}, "r2SCAN": {"vacuum_step_hafnia_less_silica_eV": -1.209, "slab_gap_eV": 2.529, "highest_filled_state_shares": {"O": 0.93, "Si": 0.04, "Hf": 0.0, "Ba": 0.04, "W": 0.0}, "lowest_empty_state_shares": {"O": 0.42, "Si": 0.03, "Hf": 0.0, "Ba": 0.01, "W": 0.55}, "threshold_shift_V": -0.335, "largest_force_left_eV_per_angstrom": 0.078, "dopants": {"Ba": {"effective_coordination_number": 5.87, "oxygen_bond_angstrom": 2.725, "share_of_its_oxygens_on_Si": 0.69, "share_of_its_oxygens_on_Hf": 0.31}, "W": {"effective_coordination_number": 3.8, "oxygen_bond_angstrom": 1.781, "share_of_its_oxygens_on_Si": 0.38, "share_of_its_oxygens_on_Hf": 0.12}}, "Si_O_Si_bridges": 39, "oxygens_on_one_Si": 18, "O_O_bonds": 0}, "structure_from_the_learned_potentials": {"cell_angstrom": [10.5, 10.5, 30.0], "elements": "O Si Si Si O O O Si O O O O O O O Si O O Si Si O O Si O O Si O O Si O Si O Si O Si O O O Si O O O O O Si Si O O O Si O O O O Si O O Si O O O O O Si O Si O Si Si Si O O O O O Hf O Hf O O Hf Hf Hf Hf Hf O O O Hf O O O O Hf O Hf O O O O O O O O O O O O O Hf O Hf Hf O Hf Hf O O O O Hf Hf O O O Hf O O Hf O Hf Hf Hf O O O Hf O O O O Hf O O O Ba W O O W O O Ba Ba O O O O O O Ba O Ba Ba", "tags": "11101010011010101100010010001110100001111110111101101010100001010011101011112111111121212122222122121222122212212221111121112221112222112212212111111111111111111111", "positions_angstrom": [[5.051, 9.942, 10.771], [6.609, 9.885, 10.286], [1.07, 1.791, 13.965], [6.634, 8.382, 7.447], [4.275, 3.765, 13.432], [3.826, 2.789, 8.762], [7.4, 9.115, 11.475], [9.465, 2.589, 8.215], [0.504, 2.255, 7.751], [8.129, 6.498, 17.238], [2.769, 9.473, 12.12], [0.215, 10.23, 7.709], [7.051, 9.319, 16.416], [9.564, 5.928, 6.028], [7.144, 0.922, 10.246], [0.152, 10.073, 6.073], [10.122, 4.43, 12.331], [7.278, 3.564, 10.8], [8.408, 1.641, 5.778], [4.251, 2.934, 7.223], [5.741, 6.997, 7.449], [1.754, 3.219, 14.24], [5.97, 5.375, 7.37], [7.142, 5.053, 6.306], [8.647, 5.798, 9.963], [5.689, 0.572, 6.04], [8.088, 7.968, 6.904], [10.138, 7.206, 8.338], [8.061, 2.153, 10.77], [3.6, 8.561, 14.861], [7.214, 5.122, 10.208], [8.391, 1.663, 7.413], [1.791, 1.798, 11.024], [6.766, 9.087, 8.889], [2.854, 0.858, 6.086], [1.548, 0.157, 5.414], [4.211, 0.313, 5.37], [1.223, 0.795, 9.924], [9.952, 6.75, 9.88], [8.145, 1.108, 17.363], [6.376, 5.863, 11.319], [9.476, 10.051, 12.733], [1.557, 3.364, 10.717], [4.683, 4.481, 6.923], [8.845, 8.648, 12.135], [4.024, 0.079, 11.835], [4.525, 0.247, 13.348], [9.331, 2.319, 9.794], [3.076, 2.492, 6.161], [6.871, 0.061, 17.387], [0.746, 5.871, 10.342], [6.43, 4.784, 8.806], [9.741, 7.991, 10.935], [9.149, 4.119, 7.819], [6.824, 5.478, 17.201], [2.651, 0.53, 7.696], [8.485, 7.708, 13.378], [9.586, 7.378, 6.805], [9.504, 0.503, 5.38], [8.792, 3.213, 5.379], [6.974, 1.133, 5.19], [3.377, 1.467, 11.27], [6.045, 9.573, 6.534], [2.847, 4.36, 13.694], [5.433, 1.809, 7.077], [8.686, 4.574, 6.325], [8.529, 1.97, 12.296], [8.834, 0.874, 13.455], [0.897, 4.703, 11.478], [1.196, 0.878, 8.33], [7.522, 0.646, 14.298], [10.424, 8.464, 5.907], [8.46, 2.556, 21.137], [2.231, 5.118, 12.388], [1.398, 2.582, 21.14], [8.476, 6.473, 19.401], [10.157, 1.206, 22.995], [3.174, 3.989, 20.634], [4.987, 10.326, 20.668], [1.995, 0.647, 14.733], [4.742, 1.323, 19.331], [10.161, 3.964, 20.68], [10.155, 9.171, 20.677], [6.674, 9.011, 20.684], [6.657, 4.985, 24.384], [6.63, 7.461, 19.37], [4.908, 8.937, 24.748], [4.843, 2.598, 21.115], [4.908, 7.569, 23.278], [5.356, 6.138, 17.368], [3.152, 3.735, 22.798], [6.656, 6.453, 22.989], [10.16, 3.735, 22.801], [10.156, 4.984, 24.387], [3.154, 1.206, 22.993], [8.477, 1.182, 19.53], [4.904, 3.688, 24.748], [1.409, 8.934, 24.75], [7.026, 10.113, 18.966], [10.156, 6.454, 22.993], [3.104, 2.575, 19.173], [1.409, 3.687, 24.76], [1.406, 0.877, 24.81], [8.406, 0.88, 24.809], [3.01, 0.101, 19.087], [8.403, 6.132, 24.807], [6.664, 3.733, 22.801], [4.908, 0.878, 24.802], [4.847, 7.843, 21.128], [4.907, 2.319, 23.277], [6.664, 8.982, 22.795], [1.39, 1.249, 19.603], [1.406, 7.569, 23.275], [1.405, 6.13, 24.808], [8.407, 7.571, 23.276], [1.379, 6.54, 19.46], [7.178, 4.772, 18.691], [10.089, 7.822, 19.107], [10.142, 2.53, 19.181], [1.374, 7.82, 21.089], [10.157, 10.231, 24.381], [3.176, 9.224, 20.659], [2.81, 5.46, 14.927], [10.249, 0.037, 19.098], [3.158, 6.455, 22.993], [6.659, 10.234, 24.38], [10.159, 8.983, 22.794], [8.427, 10.301, 20.987], [6.698, 3.82, 20.623], [8.462, 7.789, 21.117], [1.406, 2.322, 23.284], [8.409, 2.323, 23.282], [3.156, 10.23, 24.38], [8.412, 3.689, 24.759], [1.403, 10.351, 21.036], [5.047, 5.067, 20.559], [3.156, 4.983, 24.385], [6.66, 1.205, 22.99], [5.42, 0.855, 17.358], [4.908, 6.131, 24.81], [8.41, 8.937, 24.751], [4.719, 6.6, 19.25], [3.156, 8.982, 22.793], [3.121, 7.866, 19.17], [6.642, 2.239, 19.362], [9.253, 3.375, 16.858], [1.396, 5.466, 16.13], [10.332, 5.545, 15.334], [1.407, 6.845, 17.25], [2.441, 9.478, 13.967], [6.98, 4.448, 15.95], [10.198, 5.278, 19.057], [9.548, 8.48, 16.401], [5.533, 2.221, 15.049], [8.383, 5.068, 20.891], [1.39, 5.099, 20.946], [0.988, 8.584, 14.25], [1.064, 1.411, 12.411], [10.022, 1.597, 14.437], [3.035, 5.356, 19.082], [4.301, 4.143, 10.639], [1.35, 3.964, 16.992], [6.161, 8.801, 14.172], [8.066, 5.195, 13.385]]}, "structure_after_r2SCAN": {"cell_angstrom": [10.5, 10.5, 30.0], "elements": "O Si Si Si O O O Si O O O O O O O Si O O Si Si O O Si O O Si O O Si O Si O Si O Si O O O Si O O O O O Si Si O O O Si O O O O Si O O Si O O O O O Si O Si O Si Si Si O O O O O Hf O Hf O O Hf Hf Hf Hf Hf O O O Hf O O O O Hf O Hf O O O O O O O O O O O O O Hf O Hf Hf O Hf Hf O O O O Hf Hf O O O Hf O O Hf O Hf Hf Hf O O O Hf O O O O Hf O O O Ba W O O W O O Ba Ba O O O O O O Ba O Ba Ba", "tags": "11101010011010101100010010001110100001111110111101101010100001010011101011112111111121212122222122121222122212212221111121112221112222112212212111111111111111111111", "positions_angstrom": [[5.067, 9.816, 10.841], [6.614, 9.821, 10.312], [1.002, 1.65, 13.964], [6.634, 8.382, 7.447], [4.187, 3.535, 13.396], [3.826, 2.789, 8.762], [7.431, 9.004, 11.446], [9.465, 2.589, 8.215], [0.504, 2.255, 7.751], [8.077, 5.788, 17.356], [2.764, 9.301, 12.165], [0.215, 10.23, 7.709], [7.077, 8.694, 16.314], [9.564, 5.928, 6.028], [7.109, 0.869, 10.272], [0.152, 10.073, 6.073], [10.076, 4.324, 12.28], [7.284, 3.513, 10.812], [8.408, 1.641, 5.778], [4.251, 2.934, 7.223], [5.741, 6.997, 7.449], [1.619, 3.127, 14.181], [5.97, 5.375, 7.37], [7.142, 5.053, 6.306], [8.602, 5.801, 9.964], [5.689, 0.572, 6.04], [8.088, 7.968, 6.904], [10.138, 7.206, 8.338], [8.052, 2.089, 10.778], [3.603, 8.543, 14.968], [7.193, 5.084, 10.234], [8.391, 1.663, 7.413], [1.773, 1.682, 11.048], [6.766, 9.087, 8.889], [2.854, 0.858, 6.086], [1.548, 0.157, 5.414], [4.211, 0.313, 5.37], [1.182, 0.735, 9.916], [9.95, 6.69, 9.868], [8.166, 0.34, 17.447], [6.322, 5.775, 11.353], [9.409, 9.883, 12.819], [1.561, 3.252, 10.765], [4.683, 4.481, 6.923], [8.848, 8.487, 12.141], [3.984, -0.067, 11.861], [4.456, 0.129, 13.378], [9.311, 2.282, 9.788], [3.076, 2.492, 6.161], [6.851, -0.658, 17.392], [0.717, 5.75, 10.3], [6.43, 4.784, 8.806], [9.806, 7.921, 10.943], [9.149, 4.119, 7.819], [6.797, 4.749, 17.276], [2.651, 0.53, 7.696], [8.458, 7.465, 13.304], [9.586, 7.378, 6.805], [9.504, 0.503, 5.38], [8.792, 3.213, 5.379], [6.974, 1.133, 5.19], [3.348, 1.306, 11.256], [6.045, 9.573, 6.534], [2.797, 4.208, 13.661], [5.433, 1.809, 7.077], [8.686, 4.574, 6.325], [8.509, 1.823, 12.296], [8.748, 0.724, 13.479], [0.87, 4.608, 11.464], [1.196, 0.878, 8.33], [7.426, 0.532, 14.323], [10.424, 8.464, 5.907], [8.456, 1.674, 21.191], [2.188, 5.046, 12.397], [1.386, 1.693, 21.189], [8.451, 5.624, 19.486], [10.13, 0.309, 23.051], [3.146, 3.096, 20.693], [4.977, 9.443, 20.711], [1.962, 0.57, 14.763], [4.728, 0.455, 19.385], [10.134, 3.084, 20.742], [10.13, 8.296, 20.747], [6.65, 8.167, 20.728], [6.63, 4.088, 24.44], [6.595, 6.599, 19.471], [4.881, 8.04, 24.804], [4.8, 1.7, 21.163], [4.881, 6.672, 23.334], [5.297, 5.312, 17.469], [3.125, 2.838, 22.854], [6.629, 5.556, 23.045], [10.133, 2.838, 22.857], [10.129, 4.087, 24.443], [3.127, 0.309, 23.049], [8.471, 0.329, 19.573], [4.876, 2.791, 24.805], [1.382, 8.037, 24.806], [6.987, 9.265, 18.945], [10.128, 5.557, 23.05], [3.09, 1.711, 19.198], [1.381, 2.79, 24.817], [1.378, -0.02, 24.866], [8.379, -0.017, 24.865], [3.002, -0.77, 19.158], [8.376, 5.235, 24.864], [6.636, 2.836, 22.857], [4.88, -0.019, 24.858], [4.804, 6.966, 21.19], [4.88, 1.422, 23.333], [6.637, 8.085, 22.851], [1.373, 0.368, 19.658], [1.379, 6.672, 23.331], [1.378, 5.234, 24.864], [8.38, 6.674, 23.332], [1.351, 5.656, 19.54], [7.169, 3.94, 18.714], [10.061, 6.959, 19.192], [10.139, 1.665, 19.227], [1.345, 6.937, 21.157], [10.129, 9.334, 24.437], [3.151, 8.347, 20.725], [2.752, 5.21, 14.966], [10.231, -0.847, 19.14], [3.131, 5.558, 23.049], [6.632, 9.337, 24.436], [10.132, 8.086, 22.85], [8.386, 9.422, 21.01], [6.679, 2.959, 20.694], [8.443, 6.914, 21.186], [1.379, 1.425, 23.34], [8.381, 1.426, 23.338], [3.128, 9.333, 24.436], [8.384, 2.792, 24.815], [1.373, 9.474, 21.09], [5.022, 4.174, 20.628], [3.128, 4.086, 24.441], [6.633, 0.308, 23.046], [5.411, 0.139, 17.38], [4.881, 5.234, 24.867], [8.383, 8.04, 24.807], [4.676, 5.735, 19.353], [3.129, 8.085, 22.849], [3.081, 6.998, 19.241], [6.63, 1.386, 19.445], [9.196, 2.666, 16.942], [1.309, 4.852, 16.106], [10.217, 5.051, 15.379], [1.336, 6.096, 17.36], [2.432, 9.382, 14.021], [6.969, 3.805, 15.966], [10.162, 4.413, 19.126], [9.539, 7.84, 16.618], [5.292, 1.895, 15.217], [8.347, 4.189, 20.956], [1.36, 4.211, 21.014], [0.995, 8.474, 14.32], [1.04, 1.244, 12.418], [9.956, 1.451, 14.436], [3.004, 4.482, 19.164], [4.284, 4.087, 10.673], [1.315, 3.292, 16.879], [6.146, 8.6, 14.035], [8.054, 4.906, 13.478]]}, "run_times": ["melt and quench of 2 cells with the learned potential PET-MAD, 64 runs (164 atoms): 1,806 to 5,911 s each on 4 vCPUs (AMD EPYC, Intel Xeon).", "r²SCAN relaxation, 127 runs (164 atoms): 127 to 850 s each on 16 vCPUs (AMD EPYC, Intel Xeon).", "HSE06 single point, 4 runs (164 atoms): 457 to 719 s each on 16 vCPUs (AMD EPYC)."]}